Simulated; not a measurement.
{"formula": "Ti2GaC", "space_group": "P6_3/mmc", "property": "core-level shift in X-ray photoemission", "of": {"line": "C 1s", "reference": "graphite, in space group 194"}, "method": {"name": "r²SCAN without spin–orbit coupling, with a core electron lifted to the Fermi level on one atom in a supercell of 72 atoms, and the valence electrons relaxed (ΔSCF). Our own script subtracts the reference crystal's result", "program": "VASP 6.6.1", "known_error": "In our tests on 43 lines of metals it missed the measured shifts by 0.3 eV on average, and Pd's and Pt's in intermetallics were about 0.6 too high."}, "notes": ["A positive shift is a higher binding energy than the reference's. The initial-state part is from the level's depth in the ground state, and the screening part is positive where the hole is screened less well than in the reference. Satellites, vibrations and surfaces are left out.", "The level's depth is from the crystal's own cell, and the screening part from two runs of the supercell with the same settings, with the hole and without. There the hole's atom is a species of its own, and the others may have softer PAW files.", "The reference was calculated at its measured structure."], "structure": {"cell": {"a": 3.068, "c": 13.357}, "sites": [["Ti", "4f", "1/3", "2/3", 0.5855], ["Ga", "2c", "1/3", "2/3", 0.25], ["C", "2a", 0, 0, 0]], "relaxed_in": "r²SCAN", "starting_structure": "a calculated one from the Materials Project"}, "values": {"binding_energy_from_the_fermi_level_eV": 281.63, "binding_energy_shift_eV": -2.77, "initial_state_part_eV": -1.61, "screening_part_eV": -1.16, "counted_from": "the Fermi level", "reference_counted_from": "the Fermi level"}, "ground_state": {"method": "r²SCAN", "program": "our DFT code", "energy_above_hull_meV_per_atom": 0, "magnetic_order": "none"}, "run_times": {"this_property": ["VASP, r²SCAN ground state with its core levels, 2 runs: 23 s (4 atoms, 7,290 k-points) and 91 s (8 atoms, 1,024 k-points) on 16 vCPUs (AMD EPYC).", "VASP, r²SCAN ΔSCF core-level binding energy from a ground state and a core-hole run, 2 runs (48 k-points): 6.3 min (96 atoms) and 20 min (72 atoms) on 16 vCPUs.", "Together these used 7.6 vCPU-hours.", "Its runs, timed or not, include those on its reference."]}}